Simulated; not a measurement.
{"formula": "Mg3HgS4", "space_group": "P-43m", "property": "point defect", "of": {"defect": "interstitial S"}, "method": {"name": "r²SCAN supercell at one k-point, searched from several starting structures in PBEsol, corrected for its size, and set against HSE06's band edges", "program": "VASP 6.6.1, with our DFT code for the band edges and the permittivity, and pydefect 0.10.1 for the correction"}, "notes": ["The remaining notes are on the crystal's structure and ground state.", "The gap in r²SCAN is typically 20 to 30% too narrow, by our tests."], "caution": "Some of these results are doubtful; see the notes after them.", "values": {"host_band_gap_eV": 2.98, "stable_charges": [2, 0], "further_charges_may_be_stable": true, "transition_levels": [{"charges": "+2/0", "above_valence_band_eV": 0.78, "below_conduction_band_eV": 2.2}], "formation_energy_with_fermi_level_at_valence_band_top_eV": {"+4": 0.52, "+3": 0.27, "+2": -0.11, "+1": 0.7, "0": 1.45, "-2": 7.45}, "formation_energy_with_fermi_level_in_mid_gap_eV": 1.45, "growth_for_these_energies": {"favours_the_defect": "most", "chemical_potentials_from_elements_at_0_K_eV": {"S": 0.0}, "in_equilibrium_with": ["the phases into which the crystal would decompose, in its place", "elemental S"]}, "opposite_growth": {"chemical_potentials_from_elements_at_0_K_eV": {"S": -0.48}, "in_equilibrium_with": ["the phases into which the crystal would decompose, in its place", "elemental Hg", "solid HgS from the Materials Project"], "adds_to_formation_energy_eV": 0.48}, "capture_of_a_carrier": {"charge_before": 2, "captures": "electron", "zero_phonon_line_eV": 2.17, "relaxation_energy_eV": 1.62, "mean_phonon_energy_meV": 26, "huang_rhys_factor": 61.3, "classical_barrier_to_nonradiative_capture_eV": 0.05, "emission_peak_if_radiative_eV": null, "emission_width_at_300_K_eV": null}}, "structure": {"cell": {"a": 5.724}, "sites": [["Mg", "3c", 0, 0.5, 0.5], ["Hg", "1a", 0, 0, 0], ["S", "4e", 0.2587, 0.2587, 0.2587]], "relaxed_in": "r²SCAN", "starting_structure": "a calculated one, made by putting other elements into a structure from the Materials Project or the Crystallography Open Database and relaxing it with the learned potential PET-OMat"}, "ground_state": {"method": "r²SCAN", "program": "our DFT code", "energy_above_hull_meV_per_atom": 34, "magnetic_order": "none"}, "notes_on_the_results": {"notes": ["Charges from +4 to −2 were calculated, in a supercell of 48 atoms whose images lie 9.9 Å apart. There, at one mean-value k-point, away from Γ, VASP relaxed 25 defect structures with PBEsol, and then, with r²SCAN, the best at each charge that the defect held. A relaxation stops, often at its first step in the second functional, once it is predicted to gain under 4 meV more in the first or 8 meV in the second, and that gain is counted. One that runs out of steps may have up to 50 meV left. The size correction (after Kumagai and Oba) uses a static permittivity of 8.5.", "Aligned by the mean electrostatic potential, HSE06's valence-band top lies 0.41 eV below r²SCAN's, and its conduction-band bottom 0.17 eV above r²SCAN's, whose gap is 2.40 eV with the supercell's settings. These values leave out spin–orbit coupling, which narrows the ground state's gap by 0.02 eV. Unless it is said below, a deep level stays put while those edges move, so its depth changes by that edge's shift.", "The level (+2/0) takes more than one electron at once, but there the charge +1 lies 0.03 eV higher, so near that a negative U isn't shown. No negative state was found to be stable in the gap (though the crossing (0/−2) lies only 0.02 eV inside the conduction band).", "At a charge of 0, it has 1 S at 2.10 Å and 2 Mg at 2.39 to 2.56 Å, and one S atom has moved 1.1 Å away from it. At a charge of +2, it has 2 S at 2.06 to 2.13 Å and 1 Mg at 2.46 Å, and one Mg atom has moved 1.1 Å away from it.", "At a charge of −2 it or the atoms near it can rearrange, but the best such structure that was found misses being stable by 0.04 eV where it comes nearest: it has 1 Hg at 2.34 Å and 3 Mg at 2.42 Å.", "These energies put the crystal 34 meV per atom above its competing phases of other formulas, so it is taken as level with them, which narrows the chemical potentials' range or fixes them.", "At a charge of +2 the defect can capture an electron from the conduction-band bottom, which frees 2.17 eV. The atoms then move, by 12.5 amu^½ Å in mass-weighted distance, and give 1.62 eV to phonons, so the emission peaks at 0.55 eV. Of that relaxation, 0.13 eV is the correction for the cell's size, mostly for the ions' polarisation beyond it. The motion and its forces are only those within the cell. By the forces that set off that motion, the phonons' mean energy is 26 meV, and so the Huang–Rhys factor is 61. That makes the band 0.49 eV wide at half its height in the cold, and 0.71 eV at 300 K. The two states' parabolas cross 0.05 eV up, which is the classical barrier to capture without light. Any error in HSE06's gap passes into these energies. This capture is at the level (+2/+1), 0.81 eV above the valence-band top and 2.17 eV below the conduction-band bottom. That isn't among the levels above, since the state at a charge of +1 misses being stable by 0.03 eV where it comes nearest. In that state, with one unpaired electron and 65% of the atoms' spin on two S, it has 1 S at 2.03 Å, and one S atom has moved 1.1 Å away from it. Stiff modes rule the phonons' mean energy, so the Huang–Rhys factor is a lower bound. By these energies so much of what the capture frees goes to phonons that it would hardly give light, so its peak and width are only for information. In our tests in GaN, this method's emission peaks were 0.15 to 0.9 eV too low.", "With the Fermi level at the valence-band top, the formation energy is 4.82 eV at a charge of −1. By these runs that charge is never stable, and in a larger cell the defect may not keep it.", "With the Fermi level less than 0.06 eV above the valence-band top its energy is below zero, so it would form until it had pushed the Fermi level back.", "The size correction reaches 3.5 eV, so the energy at a charge of +4 and +3 is less sure. Each charge's spin was chosen at a k-point that splits degenerate levels, and in PBEsol unless another came close there, so a higher one may be the true one. Only its likeliest places were calculated, so a lower one may have been missed. Only the nearest neighbours are listed, so longer bonds may be left out. HSE06 often makes so wide a gap too narrow, by a few tenths of an eV or, in the widest, by over 2 eV, so levels may lie further from one edge or both than is given, and one just inside the true gap may be missed. The edges' error also passes into the formation energies of charged states, and of those with a shallow or localised carrier.", "Another form of this crystal is 4 meV per atom lower, so this one may be unstable to a distortion that this supercell can't hold."], "on_the_method": {"known_error": "This sort of defect wasn't checked systematically, but donors' levels deeper than 0.1 eV were 0.4 eV from measured ones on average, and anion vacancies' 0.6 eV; formation energies were 0.5 eV off for Schottky and Frenkel pairs, nearly all in halides, and a like calculation of neutral oxygen vacancies was 0.8 eV off."}}, "run_times": {"this_property": ["Our DFT code, r²SCAN single point (8 atoms, 54 k-points): 3 s on 4 vCPUs (AMD EPYC 9R45).", "Our DFT code, HSE06 single point with band energies (8 atoms, 54 k-points, bands at 2 k-points): 20 s on 16 vCPUs (AMD EPYC).", "Our DFT code, r²SCAN single point with band energies (8 atoms, 5×5×5 k-mesh, bands at 4 k-points): 5 s on 4 vCPUs (Intel Xeon 6975P-C).", "Our DFT code, r²SCAN DFPT Γ-point phonons, permittivity and Born charges with their ground state (8 atoms, 5×5×5 k-mesh, further k-points of its own for the field's response): 23 s on 16 vCPUs (AMD EPYC).", "pydefect, finite-size charge corrections, 34 runs: 2 to 3 s each on 4 vCPUs, summing to 69 s.", "Its runs, timed or not, include those on the perfect crystal, and any on an element, but not those behind its hull of competing phases."]}}